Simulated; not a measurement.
{"material": "amorphous Ba₀.₈Ta₀.₂O₁.₃ on GaN", "family": "amorphous insulators on GaN and silicon carbide", "design": {"channel": "GaN", "host": "Ba", "guest": "Ta", "share": 0.2, "nitrogen": 0}, "what": "one periodic stack of amorphous Ba₀.₈Ta₀.₂O₁.₃ and GaN(0001), with two interfaces", "formula": "Ba32Ga120Ta8H18N120O61", "method": "Quenched from the melt with the learned potential PET-MAD, and partly relaxed in r²SCAN with the channel's inner planes held. The barriers use this stack's line-up, HSE06 edges for the channel, and dielectric-dependent PBE0 edges for the vibrating glass. The channel is two mirrored halves, whose backs are capped with hydrogen and face each other across a gap.", "check_against_measurements": {"summary": "Barriers for holes were compared with 18 photoemission values from three groups, mostly of simple oxides on GaN. A change of insulator within one group's values was 0.63 eV off, against 1.03 eV for predicting no change, but among the metal oxides alone it was hardly better than predicting no change. Barriers for electrons failed the same check (1.6 eV off, no better than no change), and oxynitrides, the interface's own dipole and the other properties are unchecked.", "properties": {"barrier for holes": {"bar": "missed, with an error in a change of 0.63 eV, where 0.5 was allowed and predicting no change gives 1.03", "least_change_taken_as_resolved": "0.65 eV"}}, "failed": {"barrier for electrons": "an error in a change of 1.63 eV, against a bar of 0.50 and 1.60 for predicting no change"}}, "known_limit": "Against 12 measured cases on GaN and SiC, ten of this method's conduction edges were within about 0.8 eV, as often high as low. MgO's was about 3 eV too low, and that of an oxide of Al and Ti 1.5 eV too high. So a change in the barrier for electrons between insulators was no better than predicting none.", "caveats": ["By our own rule, a cell is partly crystallised if its cations' strongest Bragg peak is over half a perfect crystal's. Glassy ones have 0.15 to 0.4 of it, and some lie between.", "The hybrid's gaps of these glasses can miss those of real films by about 2 eV either way. Silica's is 9.9 eV against a measured 8.9 (Afanas'ev and Stesmans, 2000), and MgO's barriers on GaN are 2.3 eV for holes and 0.1 for electrons, against a measured 1.2 and 2.8 (Supardan and colleagues, 2019)."], "quench_ps": 13.8, "partly_crystallised": false, "strongest_bragg_peak_of_the_cations": 0.276, "barriers_ev": {"electrons": 1.039, "holes": 0.556}, "r2scan_gap_at_one_k_point_ev": 1.626, "largest_force_left_ev_angstrom": 0.245, "structure_from_learned_potential": {"lattice_angstrom": [[9.567, 5.524, 0.0], [-9.567, 5.524, 0.0], [0.0, 0.0, 51.076]], "sites_fractional": [["Ga", 0.0026, 0.5011, 0.5518], ["Ga", 0.1686, 0.8347, 0.5525], ["Ga", 0.9889, 0.9893, 0.5487], ["Ga", 0.1855, 0.3307, 0.5467], ["Ga", 0.3352, 0.6644, 0.5527], ["Ga", 0.333, 0.1803, 0.5458], ["Ga", 0.4941, 0.4863, 0.5481], ["Ga", 0.664, 0.8425, 0.551], ["Ga", 0.5048, 0.0251, 0.5504], ["Ga", 0.6749, 0.3527, 0.5479], ["Ga", 0.814, 0.6459, 0.5479], ["Ga", 0.8441, 0.1699, 0.5513], ["N", 0.1703, 0.6683, 0.539], ["N", 0.3293, 0.0068, 0.5374], ["N", 0.1558, 0.1542, 0.5347], ["N", 0.3392, 0.5056, 0.5358], ["N", 0.4961, 0.844, 0.5393], ["N", 0.5047, 0.3324, 0.534], ["N", 0.6574, 0.6681, 0.5379], ["N", 0.8298, 0.0006, 0.5362], ["N", 0.6807, 0.1822, 0.538], ["N", 0.8451, 0.5022, 0.5345], ["N", 0.9911, 0.8205, 0.5387], ["N", 0.0138, 0.3369, 0.5389], ["Ga", 0.1671, 0.6666, 0.5001], ["Ga", 0.3324, 0.9996, 0.4989], ["Ga", 0.1644, 0.1645, 0.4971], ["Ga", 0.3343, 0.5021, 0.4979], ["Ga", 0.4989, 0.8344, 0.5], ["Ga", 0.5011, 0.3335, 0.4967], ["Ga", 0.6655, 0.6679, 0.4988], ["Ga", 0.8326, 0.0002, 0.4985], ["Ga", 0.6691, 0.1686, 0.4992], ["Ga", 0.8356, 0.5003, 0.4974], ["Ga", 0.9997, 0.8313, 0.4994], ["Ga", 0.0011, 0.3341, 0.4995], ["N", 0.0, 0.5, 0.486], ["N", 0.1667, 0.8333, 0.486], ["N", 0.0, 0.0, 0.486], ["N", 0.1667, 0.3333, 0.486], ["N", 0.3333, 0.6667, 0.486], ["N", 0.3333, 0.1667, 0.486], ["N", 0.5, 0.5, 0.486], ["N", 0.6667, 0.8333, 0.486], ["N", 0.5, 0.0, 0.486], ["N", 0.6667, 0.3333, 0.486], ["N", 0.8333, 0.6667, 0.486], ["N", 0.8333, 0.1667, 0.486], ["Ga", 0.0, 0.5, 0.4476], ["Ga", 0.1667, 0.8333, 0.4476], ["Ga", 0.0, 0.0, 0.4476], ["Ga", 0.1667, 0.3333, 0.4476], ["Ga", 0.3333, 0.6667, 0.4476], ["Ga", 0.3333, 0.1667, 0.4476], ["Ga", 0.5, 0.5, 0.4476], ["Ga", 0.6667, 0.8333, 0.4476], ["Ga", 0.5, 0.0, 0.4476], ["Ga", 0.6667, 0.3333, 0.4476], ["Ga", 0.8333, 0.6667, 0.4476], ["Ga", 0.8333, 0.1667, 0.4476], ["N", 0.1667, 0.6667, 0.4351], ["N", 0.3333, 1.0, 0.4351], ["N", 0.1667, 0.1667, 0.4351], ["N", 0.3333, 0.5, 0.4351], ["N", 0.5, 0.8333, 0.4351], ["N", 0.5, 0.3333, 0.4351], ["N", 0.6667, 0.6667, 0.4351], ["N", 0.8333, 1.0, 0.4351], ["N", 0.6667, 0.1667, 0.4351], ["N", 0.8333, 0.5, 0.4351], ["N", 0.0, 0.8333, 0.4351], ["N", 1.0, 0.3333, 0.4351], ["Ga", 0.1667, 0.6667, 0.3968], ["Ga", 0.3333, 1.0, 0.3968], ["Ga", 0.1667, 0.1667, 0.3968], ["Ga", 0.3333, 0.5, 0.3968], ["Ga", 0.5, 0.8333, 0.3968], ["Ga", 0.5, 0.3333, 0.3968], ["Ga", 0.6667, 0.6667, 0.3968], ["Ga", 0.8333, 1.0, 0.3968], ["Ga", 0.6667, 0.1667, 0.3968], ["Ga", 0.8333, 0.5, 0.3968], ["Ga", 0.0, 0.8333, 0.3968], ["Ga", 1.0, 0.3333, 0.3968], ["N", 0.0, 0.5, 0.3843], ["N", 0.1667, 0.8333, 0.3843], ["N", 0.0, 0.0, 0.3843], ["N", 0.1667, 0.3333, 0.3843], ["N", 0.3333, 0.6667, 0.3843], ["N", 0.3333, 0.1667, 0.3843], ["N", 0.5, 0.5, 0.3843], ["N", 0.6667, 0.8333, 0.3843], ["N", 0.5, 0.0, 0.3843], ["N", 0.6667, 0.3333, 0.3843], ["N", 0.8333, 0.6667, 0.3843], ["N", 0.8333, 0.1667, 0.3843], ["Ga", 0.0, 0.5, 0.3459], ["Ga", 0.1667, 0.8333, 0.3459], ["Ga", 0.0, 0.0, 0.3459], ["Ga", 0.1667, 0.3333, 0.3459], ["Ga", 0.3333, 0.6667, 0.3459], ["Ga", 0.3333, 0.1667, 0.3459], ["Ga", 0.5, 0.5, 0.3459], ["Ga", 0.6667, 0.8333, 0.3459], ["Ga", 0.5, 0.0, 0.3459], ["Ga", 0.6667, 0.3333, 0.3459], ["Ga", 0.8333, 0.6667, 0.3459], ["Ga", 0.8333, 0.1667, 0.3459], ["N", 0.1667, 0.6667, 0.3334], ["N", 0.3333, 1.0, 0.3334], ["N", 0.1667, 0.1667, 0.3334], ["N", 0.3333, 0.5, 0.3334], ["N", 0.5, 0.8333, 0.3334], ["N", 0.5, 0.3333, 0.3334], ["N", 0.6667, 0.6667, 0.3334], ["N", 0.8333, 1.0, 0.3334], ["N", 0.6667, 0.1667, 0.3334], ["N", 0.8333, 0.5, 0.3334], ["N", 0.0, 0.8333, 0.3334], ["N", 1.0, 0.3333, 0.3334], ["H", 0.3333, 1.0, 0.3134], ["H", 0.1667, 0.1667, 0.3134], ["H", 0.3333, 0.5, 0.3134], ["H", 0.5, 0.8333, 0.3134], ["H", 0.6667, 0.6667, 0.3134], ["H", 0.6667, 0.1667, 0.3134], ["H", 0.8333, 0.5, 0.3134], ["H", 0.0, 0.8333, 0.3134], ["H", 1.0, 0.3333, 0.3134], ["Ga", 0.9948, 0.4898, 0.9975], ["Ga", 0.1667, 0.8279, 0.0007], ["Ga", 0.9983, 0.0008, 0.0001], ["Ga", 0.1575, 0.3256, 0.9978], ["Ga", 0.3335, 0.6705, 0.9977], ["Ga", 0.3335, 0.1642, 0.0005], ["Ga", 0.4968, 0.5033, 1.0], ["Ga", 0.6655, 0.8338, 0.0005], ["Ga", 0.5203, 0.0087, 0.9999], ["Ga", 0.6674, 0.3398, 0.0077], ["Ga", 0.8317, 0.6659, 0.0003], ["Ga", 0.8114, 0.1568, 0.0019], ["N", 0.1614, 0.6593, 0.0116], ["N", 0.3408, 0.9977, 0.0111], ["N", 0.1672, 0.1645, 0.0125], ["N", 0.3269, 0.4979, 0.0112], ["N", 0.5014, 0.8351, 0.0126], ["N", 0.4967, 0.3353, 0.0121], ["N", 0.6654, 0.667, 0.0131], ["N", 0.8319, 0.9993, 0.0124], ["N", 0.6624, 0.1751, 0.0169], ["N", 0.8362, 0.5036, 0.0132], ["N", 0.9995, 0.8329, 0.0123], ["N", 0.989, 0.3224, 0.0121], ["Ga", 0.1663, 0.665, 0.05], ["Ga", 0.3349, 0.9994, 0.0502], ["Ga", 0.1663, 0.1671, 0.0506], ["Ga", 0.3316, 0.4998, 0.0498], ["Ga", 0.4996, 0.8328, 0.0507], ["Ga", 0.4977, 0.3337, 0.0516], ["Ga", 0.6666, 0.6669, 0.0509], ["Ga", 0.8335, 0.9996, 0.0509], ["Ga", 0.6663, 0.1662, 0.0536], ["Ga", 0.8366, 0.5025, 0.0516], ["Ga", 0.0001, 0.8336, 0.0506], ["Ga", 0.9992, 0.3324, 0.0501], ["N", 0.0, 0.5, 0.0634], ["N", 0.1667, 0.8333, 0.0634], ["N", 0.0, 0.0, 0.0634], ["N", 0.1667, 0.3333, 0.0634], ["N", 0.3333, 0.6667, 0.0634], ["N", 0.3333, 0.1667, 0.0634], ["N", 0.5, 0.5, 0.0634], ["N", 0.6667, 0.8333, 0.0634], ["N", 0.5, 0.0, 0.0634], ["N", 0.6667, 0.3333, 0.0634], ["N", 0.8333, 0.6667, 0.0634], ["N", 0.8333, 0.1667, 0.0634], ["Ga", 0.0, 0.5, 0.1017], ["Ga", 0.1667, 0.8333, 0.1017], ["Ga", 0.0, 0.0, 0.1017], ["Ga", 0.1667, 0.3333, 0.1017], ["Ga", 0.3333, 0.6667, 0.1017], ["Ga", 0.3333, 0.1667, 0.1017], ["Ga", 0.5, 0.5, 0.1017], ["Ga", 0.6667, 0.8333, 0.1017], ["Ga", 0.5, 0.0, 0.1017], ["Ga", 0.6667, 0.3333, 0.1017], ["Ga", 0.8333, 0.6667, 0.1017], ["Ga", 0.8333, 0.1667, 0.1017], ["N", 0.1667, 0.6667, 0.1142], ["N", 0.3333, 1.0, 0.1142], ["N", 0.1667, 0.1667, 0.1142], ["N", 0.3333, 0.5, 0.1142], ["N", 0.5, 0.8333, 0.1142], ["N", 0.5, 0.3333, 0.1142], ["N", 0.6667, 0.6667, 0.1142], ["N", 0.8333, 1.0, 0.1142], ["N", 0.6667, 0.1667, 0.1142], ["N", 0.8333, 0.5, 0.1142], ["N", 0.0, 0.8333, 0.1142], ["N", 1.0, 0.3333, 0.1142], ["Ga", 0.1667, 0.6667, 0.1525], ["Ga", 0.3333, 1.0, 0.1525], ["Ga", 0.1667, 0.1667, 0.1525], ["Ga", 0.3333, 0.5, 0.1525], ["Ga", 0.5, 0.8333, 0.1525], ["Ga", 0.5, 0.3333, 0.1525], ["Ga", 0.6667, 0.6667, 0.1525], ["Ga", 0.8333, 1.0, 0.1525], ["Ga", 0.6667, 0.1667, 0.1525], ["Ga", 0.8333, 0.5, 0.1525], ["Ga", 0.0, 0.8333, 0.1525], ["Ga", 1.0, 0.3333, 0.1525], ["N", 0.0, 0.5, 0.1651], ["N", 0.1667, 0.8333, 0.1651], ["N", 0.0, 0.0, 0.1651], ["N", 0.1667, 0.3333, 0.1651], ["N", 0.3333, 0.6667, 0.1651], ["N", 0.3333, 0.1667, 0.1651], ["N", 0.5, 0.5, 0.1651], ["N", 0.6667, 0.8333, 0.1651], ["N", 0.5, 0.0, 0.1651], ["N", 0.6667, 0.3333, 0.1651], ["N", 0.8333, 0.6667, 0.1651], ["N", 0.8333, 0.1667, 0.1651], ["Ga", 0.0, 0.5, 0.2034], ["Ga", 0.1667, 0.8333, 0.2034], ["Ga", 0.0, 0.0, 0.2034], ["Ga", 0.1667, 0.3333, 0.2034], ["Ga", 0.3333, 0.6667, 0.2034], ["Ga", 0.3333, 0.1667, 0.2034], ["Ga", 0.5, 0.5, 0.2034], ["Ga", 0.6667, 0.8333, 0.2034], ["Ga", 0.5, 0.0, 0.2034], ["Ga", 0.6667, 0.3333, 0.2034], ["Ga", 0.8333, 0.6667, 0.2034], ["Ga", 0.8333, 0.1667, 0.2034], ["N", 0.1667, 0.6667, 0.2159], ["N", 0.3333, 1.0, 0.2159], ["N", 0.1667, 0.1667, 0.2159], ["N", 0.3333, 0.5, 0.2159], ["N", 0.5, 0.8333, 0.2159], ["N", 0.5, 0.3333, 0.2159], ["N", 0.6667, 0.6667, 0.2159], ["N", 0.8333, 1.0, 0.2159], ["N", 0.6667, 0.1667, 0.2159], ["N", 0.8333, 0.5, 0.2159], ["N", 0.0, 0.8333, 0.2159], ["N", 1.0, 0.3333, 0.2159], ["H", 0.3333, 1.0, 0.2359], ["H", 0.1667, 0.1667, 0.2359], ["H", 0.3333, 0.5, 0.2359], ["H", 0.5, 0.8333, 0.2359], ["H", 0.6667, 0.6667, 0.2359], ["H", 0.6667, 0.1667, 0.2359], ["H", 0.8333, 0.5, 0.2359], ["H", 0.0, 0.8333, 0.2359], ["H", 1.0, 0.3333, 0.2359], ["O", 0.4934, 0.494, 0.781], ["O", 0.763, 0.0064, 0.8058], ["Ba", 0.109, 0.3867, 0.6098], ["Ba", 0.8658, 0.8309, 0.8139], ["O", 0.8207, 0.8273, 0.6257], ["Ba", 0.5135, 0.5578, 0.8682], ["O", 0.7553, 0.9933, 0.9047], ["O", 0.2914, 0.4688, 0.7104], ["O", 0.3448, 0.6292, 0.7738], ["O", 0.8715, 0.9828, 0.6979], ["O", 0.362, 0.0361, 0.6417], ["Ta", 0.2775, 0.9547, 0.673], ["O", 0.6474, 0.246, 0.7756], ["O", 0.6745, 0.8633, 0.5868], ["Ba", 0.5438, 0.3946, 0.6764], ["O", 0.6704, 0.074, 0.973], ["O", 0.1854, 0.8518, 0.5882], ["O", 0.9833, 0.9892, 0.5843], ["O", 0.8671, 0.1662, 0.5873], ["O", 0.6883, 0.5691, 0.7117], ["Ba", 0.8986, 0.4609, 0.6823], ["Ba", 0.9584, 0.606, 0.929], ["O", 0.0153, 0.0325, 0.8816], ["Ba", 0.0939, 0.6873, 0.7982], ["Ba", 0.8914, 0.2154, 0.94], ["O", 0.3703, 0.3884, 0.8286], ["O", 0.4443, 0.7642, 0.8809], ["O", 0.46, 0.6783, 0.8248], ["Ba", 0.8083, 0.7594, 0.6735], ["O", 0.229, 0.4754, 0.8727], ["Ba", 0.7647, 0.5151, 0.7558], ["O", 0.7419, 0.2308, 0.8476], ["O", 0.7157, 0.0299, 0.6312], ["O", 0.1792, 0.977, 0.9149], ["O", 0.6894, 0.4972, 0.5749], ["Ba", 0.8457, 0.2555, 0.7994], ["Ba", 0.509, 0.6314, 0.7341], ["O", 0.5876, 0.9161, 0.7389], ["O", 0.9681, 0.8414, 0.7679], ["Ta", 0.3673, 0.522, 0.8026], ["Ba", 0.4974, 0.8899, 0.9289], ["O", 0.3244, 0.3164, 0.5729], ["Ba", 0.5967, 0.3724, 0.8147], ["Ba", 0.1327, 0.4278, 0.7489], ["O", 0.1533, 0.8356, 0.9641], ["O", 0.1617, 0.4072, 0.8031], ["Ba", 0.3113, 0.6114, 0.6727], ["Ta", 0.1651, 0.9965, 0.9496], ["Ba", 0.4897, 0.8897, 0.7826], ["Ta", 0.6669, 0.2588, 0.8785], ["Ta", 0.2571, 0.6568, 0.8738], ["Ta", 0.6708, 0.6777, 0.9463], ["Ba", 0.5804, 0.619, 0.6096], ["Ba", 0.4438, 0.8792, 0.6085], ["Ba", 0.622, 0.9461, 0.8495], ["O", 0.5568, 0.6449, 0.9171], ["Ba", 0.2313, 0.9836, 0.8663], ["O", 0.7492, 0.803, 0.8635], ["Ba", 0.2209, 0.0882, 0.6061], ["O", 0.5217, 0.6026, 0.6572], ["O", 0.3757, 0.8763, 0.6877], ["O", 0.3448, 0.631, 0.588], ["O", 0.5133, 0.0954, 0.5838], ["O", 0.5167, 0.5239, 0.964], ["O", 0.3539, 0.7038, 0.963], ["O", 0.203, 0.7425, 0.8478], ["O", 0.1877, 0.669, 0.9055], ["O", 0.0081, 0.5699, 0.7488], ["Ba", 0.1101, 0.8149, 0.7329], ["O", 0.091, 0.8133, 0.6691], ["O", 0.0174, 0.1231, 0.6301], ["O", 0.2944, 0.937, 0.7663], ["O", 0.7628, 0.4923, 0.6463], ["O", 0.076, 0.1768, 0.7448], ["O", 0.957, 0.4502, 0.9633], ["O", 0.6855, 0.2376, 0.6941], ["O", 0.1331, 0.3053, 0.963], ["O", 0.8033, 0.6387, 0.9646], ["Ta", 0.8436, 0.8987, 0.8934], ["O", 0.8381, 0.569, 0.8072], ["Ba", 0.9581, 0.6804, 0.6134], ["Ba", 0.2912, 0.4979, 0.9352], ["O", 0.1214, 0.0228, 0.8251], ["O", 0.9633, 0.4821, 0.5872], ["O", 0.7952, 0.3358, 0.9058], ["Ba", 0.1164, 0.2417, 0.8436], ["Ba", 0.6718, 0.0149, 0.6809], ["Ba", 0.2083, 0.1049, 0.7789], ["O", 0.0766, 0.4404, 0.6554], ["O", 0.0075, 0.9986, 0.9631], ["O", 0.6761, 0.826, 0.9637], ["O", 0.5201, 0.0802, 0.8856], ["Ba", 0.5235, 0.1114, 0.733], ["O", 0.8382, 0.7721, 0.9194], ["Ta", 0.8506, 0.0021, 0.6111], ["O", 0.5917, 0.3688, 0.869], ["Ba", 0.7246, 0.2723, 0.6111], ["Ba", 0.8455, 0.9688, 0.7469], ["Ba", 0.1089, 0.1932, 0.6928], ["O", 0.3271, 0.1443, 0.9641], ["O", 0.2899, 0.0918, 0.6961]]}, "structure_after_r2scan": {"lattice_angstrom": [[9.567, 5.524, 0.0], [-9.567, 5.524, 0.0], [0.0, 0.0, 51.076]], "sites_fractional": [["Ga", 0.0009, 0.4986, 0.5509], ["Ga", 0.1687, 0.8329, 0.5528], ["Ga", 0.9886, 0.9906, 0.5484], ["Ga", 0.1856, 0.3249, 0.5473], ["Ga", 0.3357, 0.6616, 0.5524], ["Ga", 0.3266, 0.1767, 0.5474], ["Ga", 0.5093, 0.4951, 0.5473], ["Ga", 0.6647, 0.8436, 0.5506], ["Ga", 0.5029, 0.0209, 0.5509], ["Ga", 0.6701, 0.3507, 0.5475], ["Ga", 0.8186, 0.6505, 0.5476], ["Ga", 0.843, 0.1702, 0.5509], ["N", 0.1702, 0.6663, 0.5387], ["N", 0.3292, 0.0061, 0.5379], ["N", 0.1536, 0.151, 0.5337], ["N", 0.3428, 0.501, 0.5366], ["N", 0.4955, 0.8418, 0.539], ["N", 0.4979, 0.3286, 0.5342], ["N", 0.6646, 0.6747, 0.5367], ["N", 0.8291, 0.0015, 0.536], ["N", 0.678, 0.1812, 0.5381], ["N", 0.8419, 0.5013, 0.5345], ["N", 0.9937, 0.8225, 0.5387], ["N", 0.0148, 0.3357, 0.5386], ["Ga", 0.1673, 0.6668, 0.5001], ["Ga", 0.3323, 0.0001, 0.4994], ["Ga", 0.1648, 0.1646, 0.4969], ["Ga", 0.3344, 0.5013, 0.4985], ["Ga", 0.4989, 0.8345, 0.5001], ["Ga", 0.4996, 0.3324, 0.4969], ["Ga", 0.6666, 0.6689, 0.4983], ["Ga", 0.8326, 0.0003, 0.4985], ["Ga", 0.6686, 0.1684, 0.4994], ["Ga", 0.8353, 0.5003, 0.4974], ["Ga", 0.0001, 0.8318, 0.4996], ["Ga", 0.0017, 0.3336, 0.4996], ["N", 0.0, 0.5, 0.486], ["N", 0.1667, 0.8333, 0.486], ["N", 0.0, 0.0, 0.486], ["N", 0.1667, 0.3333, 0.486], ["N", 0.3333, 0.6667, 0.486], ["N", 0.3333, 0.1667, 0.486], ["N", 0.5, 0.5, 0.486], ["N", 0.6667, 0.8333, 0.486], ["N", 0.5, 0.0, 0.486], ["N", 0.6667, 0.3333, 0.486], ["N", 0.8333, 0.6667, 0.486], ["N", 0.8333, 0.1667, 0.486], ["Ga", 0.0, 0.5, 0.4476], ["Ga", 0.1667, 0.8333, 0.4476], ["Ga", 0.0, 0.0, 0.4476], ["Ga", 0.1667, 0.3333, 0.4476], ["Ga", 0.3333, 0.6667, 0.4476], ["Ga", 0.3333, 0.1667, 0.4476], ["Ga", 0.5, 0.5, 0.4476], ["Ga", 0.6667, 0.8333, 0.4476], ["Ga", 0.5, 0.0, 0.4476], ["Ga", 0.6667, 0.3333, 0.4476], ["Ga", 0.8333, 0.6667, 0.4476], ["Ga", 0.8333, 0.1667, 0.4476], ["N", 0.1667, 0.6667, 0.4351], ["N", 0.3333, 1.0, 0.4351], ["N", 0.1667, 0.1667, 0.4351], ["N", 0.3333, 0.5, 0.4351], ["N", 0.5, 0.8333, 0.4351], ["N", 0.5, 0.3333, 0.4351], ["N", 0.6667, 0.6667, 0.4351], ["N", 0.8333, 1.0, 0.4351], ["N", 0.6667, 0.1667, 0.4351], ["N", 0.8333, 0.5, 0.4351], ["N", 0.0, 0.8333, 0.4351], ["N", 1.0, 0.3333, 0.4351], ["Ga", 0.1667, 0.6667, 0.3968], ["Ga", 0.3333, 1.0, 0.3968], ["Ga", 0.1667, 0.1667, 0.3968], ["Ga", 0.3333, 0.5, 0.3968], ["Ga", 0.5, 0.8333, 0.3968], ["Ga", 0.5, 0.3333, 0.3968], ["Ga", 0.6667, 0.6667, 0.3968], ["Ga", 0.8333, 1.0, 0.3968], ["Ga", 0.6667, 0.1667, 0.3968], ["Ga", 0.8333, 0.5, 0.3968], ["Ga", 0.0, 0.8333, 0.3968], ["Ga", 1.0, 0.3333, 0.3968], ["N", 0.0, 0.5, 0.3843], ["N", 0.1667, 0.8333, 0.3843], ["N", 0.0, 0.0, 0.3843], ["N", 0.1667, 0.3333, 0.3843], ["N", 0.3333, 0.6667, 0.3843], ["N", 0.3333, 0.1667, 0.3843], ["N", 0.5, 0.5, 0.3843], ["N", 0.6667, 0.8333, 0.3843], ["N", 0.5, 0.0, 0.3843], ["N", 0.6667, 0.3333, 0.3843], ["N", 0.8333, 0.6667, 0.3843], ["N", 0.8333, 0.1667, 0.3843], ["Ga", 0.0, 0.5, 0.3459], ["Ga", 0.1667, 0.8333, 0.3459], ["Ga", 0.0, 0.0, 0.3459], ["Ga", 0.1667, 0.3333, 0.3459], ["Ga", 0.3333, 0.6667, 0.3459], ["Ga", 0.3333, 0.1667, 0.3459], ["Ga", 0.5, 0.5, 0.3459], ["Ga", 0.6667, 0.8333, 0.3459], ["Ga", 0.5, 0.0, 0.3459], ["Ga", 0.6667, 0.3333, 0.3459], ["Ga", 0.8333, 0.6667, 0.3459], ["Ga", 0.8333, 0.1667, 0.3459], ["N", 0.1667, 0.6667, 0.3334], ["N", 0.3333, 1.0, 0.3334], ["N", 0.1667, 0.1667, 0.3334], ["N", 0.3333, 0.5, 0.3334], ["N", 0.5, 0.8333, 0.3334], ["N", 0.5, 0.3333, 0.3334], ["N", 0.6667, 0.6667, 0.3334], ["N", 0.8333, 1.0, 0.3334], ["N", 0.6667, 0.1667, 0.3334], ["N", 0.8333, 0.5, 0.3334], ["N", 0.0, 0.8333, 0.3334], ["N", 1.0, 0.3333, 0.3334], ["H", 0.3333, 1.0, 0.3134], ["H", 0.1667, 0.1667, 0.3134], ["H", 0.3333, 0.5, 0.3134], ["H", 0.5, 0.8333, 0.3134], ["H", 0.6667, 0.6667, 0.3134], ["H", 0.6667, 0.1667, 0.3134], ["H", 0.8333, 0.5, 0.3134], ["H", 0.0, 0.8333, 0.3134], ["H", 1.0, 0.3333, 0.3134], ["Ga", 0.9947, 0.4885, 0.9975], ["Ga", 0.1672, 0.8274, 0.0006], ["Ga", 0.9992, 0.0001, 0.9998], ["Ga", 0.158, 0.3246, 0.9977], ["Ga", 0.3341, 0.6691, 0.9972], ["Ga", 0.3341, 0.1636, 0.0004], ["Ga", 0.498, 0.5025, 0.9996], ["Ga", 0.666, 0.8332, 0.0001], ["Ga", 0.5202, 0.0078, 0.9997], ["Ga", 0.6684, 0.3389, 0.0071], ["Ga", 0.8323, 0.6651, 0.0002], ["Ga", 0.812, 0.1566, 0.0016], ["N", 0.1623, 0.6587, 0.0114], ["N", 0.341, 0.9971, 0.0112], ["N", 0.1677, 0.1636, 0.0125], ["N", 0.3281, 0.497, 0.011], ["N", 0.5019, 0.8343, 0.0124], ["N", 0.4977, 0.3345, 0.012], ["N", 0.666, 0.6666, 0.0129], ["N", 0.8325, 0.9988, 0.0122], ["N", 0.6629, 0.1742, 0.0167], ["N", 0.8366, 0.5028, 0.0132], ["N", 0.0, 0.8325, 0.0123], ["N", 0.9898, 0.3216, 0.0121], ["Ga", 0.1663, 0.6648, 0.0499], ["Ga", 0.335, 0.9993, 0.0502], ["Ga", 0.1663, 0.1669, 0.0505], ["Ga", 0.3317, 0.4997, 0.0496], ["Ga", 0.4996, 0.8327, 0.0505], ["Ga", 0.4979, 0.3337, 0.0514], ["Ga", 0.6666, 0.6669, 0.0508], ["Ga", 0.8336, 0.9995, 0.0508], ["Ga", 0.6662, 0.1662, 0.0535], ["Ga", 0.8364, 0.5024, 0.0515], ["Ga", 0.0, 0.8335, 0.0506], ["Ga", 0.9992, 0.3322, 0.0501], ["N", 0.0, 0.5, 0.0634], ["N", 0.1667, 0.8333, 0.0634], ["N", 0.0, 0.0, 0.0634], ["N", 0.1667, 0.3333, 0.0634], ["N", 0.3333, 0.6667, 0.0634], ["N", 0.3333, 0.1667, 0.0634], ["N", 0.5, 0.5, 0.0634], ["N", 0.6667, 0.8333, 0.0634], ["N", 0.5, 0.0, 0.0634], ["N", 0.6667, 0.3333, 0.0634], ["N", 0.8333, 0.6667, 0.0634], ["N", 0.8333, 0.1667, 0.0634], ["Ga", 0.0, 0.5, 0.1017], ["Ga", 0.1667, 0.8333, 0.1017], ["Ga", 0.0, 0.0, 0.1017], ["Ga", 0.1667, 0.3333, 0.1017], ["Ga", 0.3333, 0.6667, 0.1017], ["Ga", 0.3333, 0.1667, 0.1017], ["Ga", 0.5, 0.5, 0.1017], ["Ga", 0.6667, 0.8333, 0.1017], ["Ga", 0.5, 0.0, 0.1017], ["Ga", 0.6667, 0.3333, 0.1017], ["Ga", 0.8333, 0.6667, 0.1017], ["Ga", 0.8333, 0.1667, 0.1017], ["N", 0.1667, 0.6667, 0.1142], ["N", 0.3333, 1.0, 0.1142], ["N", 0.1667, 0.1667, 0.1142], ["N", 0.3333, 0.5, 0.1142], ["N", 0.5, 0.8333, 0.1142], ["N", 0.5, 0.3333, 0.1142], ["N", 0.6667, 0.6667, 0.1142], ["N", 0.8333, 1.0, 0.1142], ["N", 0.6667, 0.1667, 0.1142], ["N", 0.8333, 0.5, 0.1142], ["N", 0.0, 0.8333, 0.1142], ["N", 1.0, 0.3333, 0.1142], ["Ga", 0.1667, 0.6667, 0.1525], ["Ga", 0.3333, 1.0, 0.1525], ["Ga", 0.1667, 0.1667, 0.1525], ["Ga", 0.3333, 0.5, 0.1525], ["Ga", 0.5, 0.8333, 0.1525], ["Ga", 0.5, 0.3333, 0.1525], ["Ga", 0.6667, 0.6667, 0.1525], ["Ga", 0.8333, 1.0, 0.1525], ["Ga", 0.6667, 0.1667, 0.1525], ["Ga", 0.8333, 0.5, 0.1525], ["Ga", 0.0, 0.8333, 0.1525], ["Ga", 1.0, 0.3333, 0.1525], ["N", 0.0, 0.5, 0.1651], ["N", 0.1667, 0.8333, 0.1651], ["N", 0.0, 0.0, 0.1651], ["N", 0.1667, 0.3333, 0.1651], ["N", 0.3333, 0.6667, 0.1651], ["N", 0.3333, 0.1667, 0.1651], ["N", 0.5, 0.5, 0.1651], ["N", 0.6667, 0.8333, 0.1651], ["N", 0.5, 0.0, 0.1651], ["N", 0.6667, 0.3333, 0.1651], ["N", 0.8333, 0.6667, 0.1651], ["N", 0.8333, 0.1667, 0.1651], ["Ga", 0.0, 0.5, 0.2034], ["Ga", 0.1667, 0.8333, 0.2034], ["Ga", 0.0, 0.0, 0.2034], ["Ga", 0.1667, 0.3333, 0.2034], ["Ga", 0.3333, 0.6667, 0.2034], ["Ga", 0.3333, 0.1667, 0.2034], ["Ga", 0.5, 0.5, 0.2034], ["Ga", 0.6667, 0.8333, 0.2034], ["Ga", 0.5, 0.0, 0.2034], ["Ga", 0.6667, 0.3333, 0.2034], ["Ga", 0.8333, 0.6667, 0.2034], ["Ga", 0.8333, 0.1667, 0.2034], ["N", 0.1667, 0.6667, 0.2159], ["N", 0.3333, 1.0, 0.2159], ["N", 0.1667, 0.1667, 0.2159], ["N", 0.3333, 0.5, 0.2159], ["N", 0.5, 0.8333, 0.2159], ["N", 0.5, 0.3333, 0.2159], ["N", 0.6667, 0.6667, 0.2159], ["N", 0.8333, 1.0, 0.2159], ["N", 0.6667, 0.1667, 0.2159], ["N", 0.8333, 0.5, 0.2159], ["N", 0.0, 0.8333, 0.2159], ["N", 1.0, 0.3333, 0.2159], ["H", 0.3333, 1.0, 0.2359], ["H", 0.1667, 0.1667, 0.2359], ["H", 0.3333, 0.5, 0.2359], ["H", 0.5, 0.8333, 0.2359], ["H", 0.6667, 0.6667, 0.2359], ["H", 0.6667, 0.1667, 0.2359], ["H", 0.8333, 0.5, 0.2359], ["H", 0.0, 0.8333, 0.2359], ["H", 1.0, 0.3333, 0.2359], ["O", 0.4971, 0.4594, 0.778], ["O", 0.7687, 0.9958, 0.8046], ["Ba", 0.1131, 0.3841, 0.6068], ["Ba", 0.8745, 0.8246, 0.8147], ["O", 0.8203, 0.8345, 0.6271], ["Ba", 0.5195, 0.5521, 0.8669], ["O", 0.7605, 0.991, 0.9035], ["O", 0.2765, 0.4451, 0.7078], ["O", 0.3582, 0.6045, 0.7708], ["O", 0.8965, 0.9668, 0.6995], ["O", 0.3908, 0.1231, 0.6469], ["Ta", 0.3173, 0.9812, 0.6713], ["O", 0.6814, 0.2475, 0.775], ["O", 0.6722, 0.86, 0.5864], ["Ba", 0.5527, 0.3835, 0.6748], ["O", 0.6693, 0.072, 0.9727], ["O", 0.1837, 0.8454, 0.5885], ["O", 0.9759, 0.9906, 0.5838], ["O", 0.8624, 0.1656, 0.5867], ["O", 0.7052, 0.5578, 0.7111], ["Ba", 0.9074, 0.451, 0.685], ["Ba", 0.9605, 0.6002, 0.9289], ["O", 0.0192, 0.0217, 0.8805], ["Ba", 0.1043, 0.6988, 0.7966], ["Ba", 0.8897, 0.2074, 0.9398], ["O", 0.3891, 0.3776, 0.828], ["O", 0.4453, 0.7566, 0.8786], ["O", 0.482, 0.6638, 0.8205], ["Ba", 0.8232, 0.7469, 0.6729], ["O", 0.2339, 0.4652, 0.8729], ["Ba", 0.7784, 0.5091, 0.7558], ["O", 0.7456, 0.2244, 0.8473], ["O", 0.7102, 0.03, 0.6302], ["O", 0.1863, 0.9794, 0.9153], ["O", 0.6697, 0.4943, 0.5728], ["Ba", 0.866, 0.2481, 0.8009], ["Ba", 0.5115, 0.6074, 0.7304], ["O", 0.5936, 0.8873, 0.7356], ["O", 0.9921, 0.8423, 0.7691], ["Ta", 0.3825, 0.5, 0.7999], ["Ba", 0.4985, 0.8814, 0.9272], ["O", 0.2934, 0.286, 0.5753], ["Ba", 0.6161, 0.3635, 0.8152], ["Ba", 0.1343, 0.4152, 0.7485], ["O", 0.1561, 0.834, 0.9641], ["O", 0.1782, 0.3813, 0.8007], ["Ba", 0.3174, 0.6055, 0.6705], ["Ta", 0.168, 0.9953, 0.9498], ["Ba", 0.4996, 0.8614, 0.781], ["Ta", 0.6761, 0.2534, 0.8789], ["Ta", 0.2567, 0.6448, 0.8736], ["Ta", 0.6737, 0.6762, 0.9461], ["Ba", 0.5949, 0.6218, 0.6101], ["Ba", 0.4481, 0.8688, 0.6098], ["Ba", 0.627, 0.9404, 0.8483], ["O", 0.5598, 0.6471, 0.917], ["Ba", 0.237, 0.9693, 0.8667], ["O", 0.753, 0.7991, 0.863], ["Ba", 0.2021, 0.0706, 0.6085], ["O", 0.531, 0.5949, 0.6583], ["O", 0.413, 0.8821, 0.6714], ["O", 0.3457, 0.6286, 0.5875], ["O", 0.5125, 0.0811, 0.5848], ["O", 0.5196, 0.5206, 0.9636], ["O", 0.3539, 0.6962, 0.9625], ["O", 0.1999, 0.7237, 0.8472], ["O", 0.1945, 0.6654, 0.9057], ["O", 0.0241, 0.5717, 0.7451], ["Ba", 0.1269, 0.8211, 0.732], ["O", 0.1302, 0.8594, 0.6643], ["O", 0.0107, 0.1302, 0.6299], ["O", 0.3106, 0.9235, 0.7668], ["O", 0.7728, 0.4879, 0.6489], ["O", 0.0928, 0.1623, 0.7446], ["O", 0.9512, 0.4428, 0.9636], ["O", 0.71, 0.2226, 0.6952], ["O", 0.1331, 0.3019, 0.9629], ["O", 0.8069, 0.6378, 0.9645], ["Ta", 0.8472, 0.8935, 0.893], ["O", 0.8448, 0.573, 0.8064], ["Ba", 0.002, 0.6553, 0.6199], ["Ba", 0.294, 0.4907, 0.9346], ["O", 0.1382, 0.0108, 0.8257], ["O", 0.9573, 0.4734, 0.5858], ["O", 0.8097, 0.333, 0.9054], ["Ba", 0.1373, 0.2332, 0.8434], ["Ba", 0.6978, 0.0023, 0.6799], ["Ba", 0.2262, 0.0986, 0.7796], ["O", 0.087, 0.5064, 0.6465], ["O", 0.0087, 0.996, 0.963], ["O", 0.6787, 0.8248, 0.9634], ["O", 0.5273, 0.0753, 0.8861], ["Ba", 0.5511, 0.1043, 0.7344], ["O", 0.8395, 0.7649, 0.919], ["Ta", 0.8479, 0.0028, 0.6107], ["O", 0.6061, 0.3673, 0.8695], ["Ba", 0.7205, 0.2631, 0.6115], ["Ba", 0.856, 0.9546, 0.7476], ["Ba", 0.1376, 0.1696, 0.6968], ["O", 0.3299, 0.1438, 0.9641], ["O", 0.3255, 0.0661, 0.7035]]}, "definitions": "The barrier for holes is the channel's valence edge less the insulator's, and that for electrons is the insulator's conduction edge less the channel's. By our own rule, the glass's valence edge passes over one filled level for every 20 anions, which in oxides usually puts it 0.2 to 0.7 eV under the highest, and with nitrogen can put it further. Its conduction edge passes over up to as many empty levels that are spread over fewer than ten atoms.", "run_times": ["r²SCAN and HSE06 on the channel's crystal (4 atoms): 11 s on 16 vCPUs (Intel Xeon).", "melt, quench and vibrations of the glass with PET-MAD, 6 runs (92 atoms): 702 to 2,496 s each on 4 vCPUs (AMD EPYC, Intel Xeon).", "r²SCAN relaxation of the glass in the DFT code, 6 runs (92 atoms): 382 to 1,704 s each on 16 vCPUs (Intel Xeon).", "levels of the glass in the DFT code, once with HSE06 and twice with dielectric-dependent PBE0, 6 runs (92 atoms): 445 to 846 s each on 16 vCPUs (Intel Xeon).", "melt and quench of the insulator on the channel with PET-MAD, 10 runs (269 atoms): 877 to 1,383 s each on 16 vCPUs (AMD EPYC, Intel Xeon).", "r²SCAN relaxation of the stack in the DFT code, 10 runs (359 atoms): 505 to 1,134 s each on 16 vCPUs (Intel Xeon)."]}